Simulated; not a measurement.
{"formula": "BiCdIrO6", "space_group": "P-31c", "property": "refractive index and optical absorption", "method": {"name": "r²SCAN by independent particles, moved to HSE06's gap, without excitons, local fields, phonons or spin–orbit coupling", "program": "dft", "known_error": "In our test on PbTe, whose gap spin–orbit coupling nearly closes, this method falsely made it a solar cell of 28% efficiency."}, "notes": ["In a magnet one shift for all transitions is crude, and those within an ion's own shell, which colour many such crystals, are missing. With Bi, spin–orbit coupling could lower the edge by anything from almost nothing to about 1.2 eV, and no value from this spectrum is corrected for that. If p, d or f levels of Bi and Ir form a band edge, spin–orbit coupling mixes them, which can brighten a weak or forbidden transition, though not one that parity forbids, and can shrink the spread between polarisations.", "Spin–orbit coupling, which is left out, may change the gap and this spectrum.", "The onsets share the error of HSE06's gap. In our one test on a magnet of a 4d or 5d metal HSE06's gap was about 2 eV wider than the measured one, and in 44 magnetic insulators of 3d metals it missed by 0.7 eV on average.", "Coordinates of k are in the reciprocal axes of the conventional cell.", "The remaining notes are on the crystal's structure and ground state.", "The ground state's two gaps alone don't show whether spin–orbit coupling has inverted the bands.", "With spin–orbit coupling a gap in r²SCAN is usually too narrow, unless the bands are inverted, so it needn't be nearer the real one than the gap without.", "The magnetic orders were compared without spin–orbit coupling, which is strong on Ir, and can change which is lowest.", "r²SCAN can choose the wrong magnetic order, or give one to a crystal that really has none."], "caution": "Some of these results are doubtful; see the notes after them.", "structure": {"cell": {"a": 5.466, "c": 9.178}, "sites": [["Bi", "2c", "1/3", "2/3", 0.25], ["Cd", "2b", 0, 0, 0], ["Ir", "2d", "2/3", "1/3", 0.25], ["O", "12i", 0.0348, 0.3752, 0.6341]], "relaxed_in": "r²SCAN", "starting_structure": "a calculated one from the Alexandria database"}, "values": {"refractive_index_at_long_wavelengths": 4.33, "electronic_permittivity": 18.7, "refractive_index_at_589_nm": 2.93, "refractive_index_at_589_nm_by_polarisation": {"across c": 3.07, "along c": 2.75}, "birefringence_at_long_wavelengths": 2.161, "birefringence_at_589_nm": 0.319, "abbe_number": null, "onset_of_direct_absorption_at_1_per_μm_eV": 0.89, "onset_above_band_gap_eV": 0.07, "onset_of_direct_absorption_at_10_per_μm_eV": 0.92, "direct_absorption_at_589_nm_per_μm": 27, "efficiency_of_an_ideal_solar_cell_0.5_μm_thick_by_direct_absorption_percent": 25.6}, "ground_state": {"method": "r²SCAN", "program": "dft", "energy_above_hull_meV_per_atom": 36, "magnetic_order": "antiferromagnetic"}, "notes_on_the_results": {"notes": ["Spin–orbit coupling takes much of r²SCAN's gap, so this spectrum, which lacks it, may be far from the real one.", "Every transition is moved up by 0.44 eV, which makes the least direct gap 0.89 eV, as in HSE06. The band gap in HSE06 is 0.82 eV, and without phonons nothing is absorbed between the two.", "The transition across r²SCAN's least direct gap, at a point near k = (0.66, −0.33, 0.35), is weak: its Kane energy 2|p|²/m is 0.47 eV, as a mean over polarisations (0.70 across c and 0.00 along c). No transition at that point up to 3.0 eV higher has a mean Kane energy of 1 eV. But absorption is strong just above that gap, so the transition across the least direct gap doesn't describe the edge.", "Some polarisation reaches 1 per μm at 0.89 eV, and at 0.97 eV all of them do, a spread of 0.09 eV. By axis, it is first reached at 0.89 eV across c and 0.97 eV along c.", "Up to 8 eV, the mean ε₂, smoothed by 0.1 eV, has peaks of 42 at 1.1 eV, 10 at 2.3 eV and 3.4 at 4.5 eV.", "Light of 589 nm lies above the direct gap, so the index there is the real part of a complex one, which we haven't tested and which can change fast with the wavelength. The mean index doesn't rise from 656 nm to 486, where it is 1.80 and 1.74, so it has no Abbe number.", "Sunlight (AM1.5G) offers 53.4 mA/cm² above the band gap of 0.82 eV, of which a film 500 nm thick on a mirror, with no reflection at its front, absorbs 52.1 by direct transitions. With only the radiative loss of a perfect absorber with that gap, a film's efficiency would be 25.6%.", "HSE06 can hold up moments and open a false gap in a compound of a 4d or 5d metal that is really a metal, as many ruthenates and molybdates are.", "The remaining notes are on the crystal's structure and ground state.", "Without a U, the gap in r²SCAN of a compound with moments on an open d shell can be several times too narrow."]}, "run_times": {"this_property": ["HSE06 single point with band energies, 2 runs (18 atoms, 48 k-points, bands at 8 k-points, spin-polarised): 68 s to 3.9 min each on 16 vCPUs.", "PBEsol+U single point, 4 runs (18 atoms, 12 k-points, spin-polarised): 8 to 26 s each on 4 vCPUs (Intel Xeon), summing to 62 s.", "PBEsol+U search for the lowest filling of the orbitals (18 atoms, 12 k-points, spin-polarised, light settings): 59 s on 4 vCPUs (Intel Xeon).", "r²SCAN single point with independent-particle optics (18 atoms, 196 k-points, 151 bands, k·p interpolation between the k-points, spin-polarised): 28 s on 16 vCPUs (AMD EPYC).", "r²SCAN single point with independent-particle optics (18 atoms, 196 k-points, 1 k-point for the optics, 31 empty bands, spin-polarised): 40 s on 16 vCPUs (Intel Xeon).", "Together these used 1.8 vCPU-hours."]}}